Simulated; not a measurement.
{"formula": "SrCa5Mg6", "space_group": "Cmmm", "property": "Bader charges", "method": {"name": "r²SCAN, with Bader's analysis of the density", "program": "our DFT code", "known_error": "In our tests on over 100 crystals, our DFT code's and VASP's mean charges of an element differed by 0.01 e in the median, and by about 0.3 e at most, in perchlorates, where our DFT code's match a calculation with all the electrons."}, "notes": ["A Bader charge is not an oxidation state: in a salt it's usually smaller, and in an alloy it also counts how the atoms share the space.", "Our own script averages the atoms' charges, and gives any maximum of the density on a bond between two like atoms of a non-metal or metalloid to those atoms.", "Electrons between the atoms, as in an electride, count as an atom's unless the density has a maximum there."], "values": {"mean_charges_e": {"Sr": 1.12, "Ca": 1.2, "Mg": -1.19}, "mean_basin_volumes_Å3": {"Sr": 24.4, "Ca": 18.6, "Mg": 44.9}}, "structure": {"cell": {"a": 5.661, "b": 16.987, "c": 8.05}, "sites": [["Sr", "2a", 0, 0, 0], ["Ca", "2d", 0, 0, 0.5], ["Ca", "4i", 0, 0.3328, 0], ["Ca", "4j", 0, 0.3355, 0.5], ["Mg", "4l", 0, 0.5, 0.2579], ["Mg", "8n", 0, 0.1705, 0.2579]], "relaxed_in": "r²SCAN", "starting_structure": "a calculated one from the Alexandria database"}, "ground_state": {"method": "r²SCAN", "program": "our DFT code", "energy_above_hull_meV_per_atom": 31, "magnetic_order": "none"}, "run_times": {"this_property": ["Our DFT code, r²SCAN single point with Bader charges (12 atoms, 216 k-points): 22 s on 4 vCPUs (AMD EPYC)."]}}